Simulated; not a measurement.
{"formula": "LiAg4F7", "space_group": "P1", "property": "band gap", "method": {"name": "HSE06, without phonons or spin–orbit coupling", "program": "dft", "known_error": "We have no test on such magnets, and in our tests on 44 magnetic insulators of 3d metals HSE06 missed the measured gap by 0.7 eV on average."}, "notes": ["Whether the gap is direct is judged in the zone of the magnetic cell, which is twice as large as the crystal's primitive cell and folds its bands.", "The remaining notes are on the crystal's structure and ground state.", "A non-collinear magnetic order, of which none was calculated, may be lower.", "r²SCAN can choose the wrong magnetic order, or give one to a crystal that really has none."], "caution": "The crystal's structure or ground state is in some doubt; see the notes after the results.", "values": {"band_gap_eV": 1.75, "gap_type": "direct", "least_direct_gap_eV": 1.75, "sizes_of_the_largest_moments_within_atomic_spheres_μB": {"Ag": 0.57, "F": 0.12}}, "structure": {"cell": {"a": 3.233, "b": 5.592, "c": 9.355, "alpha": 107.89, "beta": 93.15, "gamma": 99.45}, "sites": [["Li", "1a", 0, 0, 0], ["Ag", "1a", 0.0183, 0.1988, 0.4102], ["Ag", "1a", 0.1855, 0.4624, 0.8521], ["Ag", "1a", 0.3979, 0.8274, 0.6254], ["Ag", "1a", 0.6854, 0.5787, 0.2076], ["F", "1a", 0.0686, 0.2457, 0.1953], ["F", "1a", 0.4157, 0.7814, 0.0454], ["F", "1a", -0.0071, 0.1836, 0.6367], ["F", "1a", 0.3171, 0.8827, 0.3694], ["F", "1a", 0.4865, 0.2047, 0.9248], ["F", "1a", 0.7349, 0.5214, 0.4695], ["F", "1a", 0.8744, 0.7314, 0.794]], "relaxed_in": "r²SCAN", "starting_structure": "a calculated one from the Alexandria database"}, "ground_state": {"method": "r²SCAN", "program": "dft", "energy_above_hull_meV_per_atom": 19, "band_gap_eV": 0.53, "magnetic_order": "antiferromagnetic"}, "notes_on_the_results": {"notes": ["The remaining notes are on the crystal's structure and ground state.", "The crystal's relaxation moved far from the starting structure."]}, "run_times": {"this_property": ["HSE06 single point with band energies (24 atoms, 24 k-points, bands at 5 k-points, spin-polarised): 59 s on 16 vCPUs (AMD EPYC)."]}}